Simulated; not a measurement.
{"step": "MoCl2* → MoCl* + Cl*", "face": "Mo(111)", "about": "Part of a network of reactions for the thermal atomic layer deposition of Mo on itself. The slab was cut from the crystal at rev-vdW-DF2's lattice (a = 3.149 Å), and is 9.7 Å thick, with its lowest 50% of atoms held. In rev-vdW-DF2 its surface energy is 8% above that of the lowest face that was tried, (110). In rev-vdW-DF2's tests of this slab with Cl, CO and an adatom, a finer k-mesh than the energies' moved an energy of adsorption by up to 0.03 eV (1.5%), a wider cell (where the site was the same) by 0.010 eV (0.6%), and more held layers by 0.06 eV (3.7%), where the percentages are of those energies' mean size.", "method": "Plane-wave PAW DFT in our DFT code. rev-vdW-DF2 made the structures and vibrations, from starts that learned potentials proposed, and r²SCAN+rVV10, optB88-vdW and RPBE are single points on those structures. optB88-vdW is close kin to rev-vdW-DF2, so their agreement shows little, and RPBE has no dispersion, so it binds large fragments too weakly. A star marks what is adsorbed. Each fragment is alone in its cell on a clean face, where a film that grows is crowded and rough. Energies are electronic, with no zero-point energy unless they say so. The slab is Mo84, with its lowest 42 atoms held, in a cell of 1.20 nm² by 25 Å, with a dipole correction. Its k-mesh is 2×2 shifted for structures and 3×3 shifted for energies, which are extrapolated from a Gaussian smearing of 0.2 eV. Each energy had a search for lower electronic states. rev-vdW-DF2's also tested for a magnet, and the other methods have spin only where it found one. Wavenumbers are with the slab held still, so by the reduced mass the stretch of a bond to one of its atoms is too low, by up to about half where that atom is much the lighter. Reactants and products are each at their lowest found, and apart, from runs that aren't among those timed here. Atoms count as bonded within 1.22 times the sum of their covalent radii plus 0.1 Å, and hollows of different stacking aren't told apart.", "search": "The learned potential PET-MAD began 18 scans and 40 guesses with the bonds half made, and refined the lowest, which it also tried at 24 other places. Another learned potential climbed from 32 copies of the lowest tops. DFT tried 2 of the lowest paths, and a lower one may exist. Moves between sites and conformers are taken to be faster than the step. One calculator jumped between all these structures, which is the likely cause of any warning on its trajectory's energy.", "known_errors": ["Against 15 barriers of small molecules on Ru, Rh, Ir and NiAl, derived from measurements (three are those of functionals that match molecular beams, one of them RPBE), the mean absolute error was 0.41 eV (46% of the mean size) in rev-vdW-DF2, 0.50 (55%) in r²SCAN+rVV10, 0.35 (39%) in optB88-vdW and 0.16 (18%) in RPBE. On average rev-vdW-DF2 put the 7 from the gas 0.56 eV (77%) too low, the 5 splittings on the surface 0.29 eV (31%) too low and the 3 recombinations 0.28 eV (22%) too high. In rev-vdW-DF2, 29 differences between them of over 0.2 eV (0.87 on average) were 58% off, and 86% had the right sign. So rev-vdW-DF2 missed our pass mark (0.2 eV and 25%, with differences under 50% off and 85% right in sign). RPBE met it. Trends between faces are barely tested. No measured case had a halogen, a precursor or a large ligand, or was on Mo or a silicide.", "In all 26 whole reactions that were checked against tabulated enthalpies (of metal halides, carbonyls and RuO₄), all four methods put the way from the gaseous precursor to the film too far uphill, by a mean 1.6 to 1.9 eV a molecule (47% to 57% of the mean size). Their spread doesn't show this error, and how it's shared among the steps is unknown.", "A random 162 steps were searched again on PET-MAD alone, about three times as hard and from another seed. In rev-vdW-DF2 its top was over 0.1 eV lower (about 14% of a typical barrier) in 24, and that much higher in 11. Only 10 of the lower ones were converged saddles that lead to the products, and those were at most 0.5 eV lower.", "As a test of the program alone, VASP made r²SCAN+rVV10 single points on the same structures for 1099 steps of smaller fragments without spin. Its barriers differed from our DFT code's by a mean 0.004 eV (0.6% of their mean size), and by at most 0.03."], "outcome": "The top is a saddle that was converged on DFT's forces, with a negative curvature along its mode. DFT relaxations from its two sides gave the structures before and after it. Those could stop at 0.05 eV/Å, so either may be a shelf and no true minimum.", "top_above_the_reactants_eV": {"rev-vdW-DF2": 0.23, "r²SCAN+rVV10": 0.24, "optB88-vdW": 0.24, "RPBE": 0.34, "range": "0.11 eV, 42% of their mean size (0.01 eV without RPBE)"}, "reaction_energy_eV": {"rev-vdW-DF2": -0.03, "r²SCAN+rVV10": -0.07, "optB88-vdW": -0.03, "RPBE": 0.03, "range": "0.10 eV, of values near zero (0.04 eV without RPBE)", "signs": "too near zero to tell"}, "rates": {"about": "By transition-state theory, at kT/h over the highest in free energy of the top and the two sides, with no tunnelling, diffusion or count of equivalent paths. Where two fragments meet, a constant is per site, and is to be multiplied by both coverages. The adsorbate's atoms vibrate harmonically on a rigid slab, with imaginary modes and those under 50 cm⁻¹ raised to that, which understates the entropy of what is loosely bound.", "°C": [200, 300, 400], "forward": {"rev-vdW-DF2_zero_point_change_to_the_top_eV": -0.01, "rev-vdW-DF2_prefactor_over_the_top_at_300_°C_per_s": "3.7e+12", "log10_rate_constant_per_s": {"rev-vdW-DF2": [10.2, 10.7, 11.0], "r²SCAN+rVV10": [10.1, 10.6, 10.9], "optB88-vdW": [10.2, 10.6, 10.9], "RPBE": [9.1, 9.7, 10.2], "range": [1.1, 1.0, 0.8], "range_without_RPBE": [0.1, 0.1, 0.1]}}, "backward": {"rev-vdW-DF2_zero_point_change_to_the_top_eV": 0.0, "rev-vdW-DF2_prefactor_over_the_top_at_300_°C_per_s": "1.5e+12", "log10_rate_constant_per_s": {"rev-vdW-DF2": [9.4, 9.9, 10.3], "r²SCAN+rVV10": [9.0, 9.5, 9.9], "optB88-vdW": [9.3, 9.8, 10.2], "RPBE": [9.0, 9.5, 9.9], "range": [0.4, 0.4, 0.4], "range_without_RPBE": [0.4, 0.4, 0.4]}}}, "in_rev-vdW-DF2": {"apart": {"MoCl2*": "Mo to 7 Mo; Cl to 1 Mo (×2)", "MoCl*": "Mo to 7 Mo; Cl to 1 Mo", "Cl*": "Cl to 3 Mo"}, "along_the_path": {"before": {"eV_against_the_top_on_the_structures_mesh": -0.09, "parting_Mo1–Cl3_Å": 2.58, "bonded": "Mo to 7 Mo; Cl to 1 Mo; Cl to 2 Mo"}, "top": {"eV_against_the_top_on_the_structures_mesh": 0.0, "parting_Mo1–Cl3_Å": 3.09, "bonded": "Mo to 7 Mo; Cl to 1 Mo; Cl to 3 Mo"}, "after": {"eV_against_the_top_on_the_structures_mesh": -0.03, "parting_Mo1–Cl3_Å": 3.55, "bonded": "Mo to 7 Mo; Cl to 1 Mo; Cl to 2 Mo"}}, "at_the_top": {"bonds_to_the_slab_Å": {"Mo1–Mo(s)": [2.45, 2.69, 2.69, 2.69, 3.02, 3.04, 3.05], "Cl2–Mo(s)": [2.49], "Cl3–Mo(s)": [2.54, 2.65, 2.92]}, "own_bonds_Å": {"Mo1–Cl2": 2.46}, "bader_charge_e": -0.99, "bader_charges_e": {"Mo1": 0.24, "Cl2": -0.6, "Cl3": -0.63}, "work_function_eV": {"clean": 4.27, "with_it": 4.5}, "d_band_centre_of_the_bonded_atoms_when_clean_eV": -0.16, "largest_move_of_a_slab_atom_Å": 0.15, "wavenumbers_cm-1": "61i 57 94 112 123 161 196 219 291", "structure_Å": "Mo1 0.00 0.00 0.89; Cl2 -1.26 -1.34 2.52; Cl3 2.47 1.66 1.72; Mo(s) -0.01 -0.02 -1.56; Mo(s) 0.84 -2.43 -0.68; Mo(s) 1.71 1.98 -0.68; Mo(s) -2.54 0.48 -0.70; Mo(s) 2.53 -0.44 0.10; Mo(s) -1.71 -1.94 0.15; Mo(s) -0.88 2.41 0.05; Mo(s) 3.41 3.87 0.06"}}, "run_times": ["a search for a fragment's poses with the learned potential PET-MAD (87 atoms): 351 s on 16 vCPUs (AMD EPYC).", "a search for a step's saddles with the learned potential PET-MAD (87 atoms): 412 s on 16 vCPUs (AMD EPYC).", "rev-vdW-DF2 search for a saddle and its ends in our DFT code, with the learned potential PET-MAD choosing the steps (87 atoms): 1,313 s on 16 vCPUs (AMD EPYC).", "rev-vdW-DF2 relaxation of a slab in our DFT code (84 atoms): 71 s on 16 vCPUs (Intel Xeon).", "rev-vdW-DF2 single point on a slab in our DFT code, with a search for lower electronic states, 3 runs (84 to 87 atoms): 55 to 929 s each on 16 vCPUs (AMD EPYC, Intel Xeon).", "r²SCAN+rVV10 single point on a slab in our DFT code, with a search for lower electronic states, 2 runs (84 to 87 atoms): 183 to 207 s each on 16 vCPUs (AMD EPYC).", "optB88-vdW single point on a slab in our DFT code, with a search for lower electronic states, 2 runs (84 to 87 atoms): 81 to 94 s each on 16 vCPUs (AMD EPYC, Intel Xeon).", "RPBE single point on a slab in our DFT code, with a search for lower electronic states, 2 runs (84 to 87 atoms): 92 to 168 s each on 16 vCPUs (AMD EPYC, Intel Xeon).", "searches for saddles and their ends with a learned potential, and not DFT (87 atoms): 13 s on one shared H100.", "rev-vdW-DF2 force constants of an adsorbate by finite differences in our DFT code (87 atoms): 713 s on 16 vCPUs (Intel Xeon)."]}